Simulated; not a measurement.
{"material": "amorphous SiO₂/largely crystalline HfO₂ with an oxide layer of 75% Nb and 25% Sr", "family": "dipole layers between amorphous silica and largely crystalline hafnia", "design": {"dopant": "Sr", "codopant": "Nb", "share": 75}, "added_cations_1e14_per_cm2": {"Nb": 5.44, "Sr": 1.81}, "method": "Learned potentials made this structure. NEP89 quenched the two films, and PET-MAD relaxed them, and then, with every mass set to 25 u, melted the middle of the stack at 5000 K, held it at 3200 K for 4.5 ps, cooled it to 1400 K in 9 ps and then to 100 K, and relaxed it. r²SCAN at 500 eV (PAW, Γ point, dipole correction) then relaxed it for up to 12 steps, towards 0.12 eV/Å. Atoms tagged 0 stayed where the potentials put them, and those tagged 2 moved as one body. The undoped stacks' and crystalline oxides' values were calculated beforehand in the DFT code, with the same PAW files. A threshold shift is the vacuum step of a blank, which is the same stack with a layer of HfO₂, less this stack's.", "check_against_measurements": "This method missed its check: for six elements, differences between mean shifts were 0.32 V off, where 0.25 was allowed and predicting no change gives 0.44. That supports a large change's direction, and not its size. The other quantities are unchecked. No measured shift was compared for Nb. Measured with Sr alone, in other stacks: the most negative of five caps of unknown dose (Kirsch et al., Applied Physics Letters, 2008), whose shifts were 0.25 to 0.6 V in size (Sivasubramani et al., VLSI Symposium 2007).", "limits": "There is no silicon channel, gate metal or fixed charge, and the layer was put at the interface by hand. The potentials have no explicit long-range electrostatics. PET-MAD's energies favour large dipoles more than r²SCAN's do, so it probably exaggerates differences between layers. The slab's free faces can set its gap. The melt's height is fixed by an assumed volume for each oxide, which the added thickness mostly repeats.", "note": "This is one small glass. Its step scatters from glass to glass by 0.6 to 1.2 V, depending on the layer, so only the mean of many is a prediction. A state's shares are as the DFT code divides it among the atoms, and another division would give other shares.", "zero_of_the_shifts": "The blank only adds HfO₂ to HfO₂, which should shift nothing, yet its vacuum step lies 0.26 ± 0.05 V from that of the stack with no layer, for an unknown cause. So the zero of these shifts is unsure by about that much, and those from the blank were mostly more negative than the measured ones.", "threshold_shift_of_all_cells_V": {"mean": -0.516, "standard_error": 0.071, "cells": 128, "mean_from_the_stack_with_no_layer": -0.252}, "r2SCAN": {"vacuum_step_hafnia_less_silica_eV": -1.241, "slab_gap_eV": 3.131, "highest_filled_state_shares": {"O": 0.94, "Si": 0.04, "Hf": 0.0, "Nb": 0.0, "Sr": 0.01}, "lowest_empty_state_shares": {"O": 0.33, "Si": 0.0, "Hf": 0.07, "Nb": 0.59, "Sr": 0.01}, "threshold_shift_V": -0.221, "largest_force_left_eV_per_angstrom": 0.09, "dopants": {"Nb": {"effective_coordination_number": 4.6, "oxygen_bond_angstrom": 1.918, "share_of_its_oxygens_on_Si": 0.25, "share_of_its_oxygens_on_Hf": 0.71}, "Sr": {"effective_coordination_number": 4.23, "oxygen_bond_angstrom": 2.521, "share_of_its_oxygens_on_Si": 0.64, "share_of_its_oxygens_on_Hf": 0.36}}, "Si_O_Si_bridges": 43, "oxygens_on_one_Si": 10, "O_O_bonds": 0}, "structure_from_the_learned_potentials": {"cell_angstrom": [10.5, 10.5, 30.0], "elements": "O Si O O O O O O O O O O O Si Si Si O O Si Si O O O O Si Si O Si Si O Si O Si O O O O Si O Si Si O O O Si O O O O O Si O O O O O O O Si O Si O Si O O Si Si Si Si O O O Hf O O Hf Hf O O O O O O O O O O O O Hf O O O Hf O Hf O O O O O O Hf O Hf O O Hf Hf Hf O O Hf O O O Hf Hf O O O O Hf O Hf Hf O Hf O Hf O Hf O O Hf Hf O O O Hf O O O Hf O O Nb O O O O O Nb O Nb O O Nb O O O Nb O Nb Sr O O O Sr", "tags": "0110011100010000110011011111000110010011100000101001011000011110001100111112112222211121222111121121222111221121222211221121212211222112221112121111111111111111111111111", "positions_angstrom": [[9.02, 7.674, 6.222], [8.762, 7.794, 12.24], [1.09, 6.169, 10.674], [6.569, 7.898, 8.832], [5.704, 0.952, 7.873], [2.506, 9.156, 12.837], [5.623, 5.644, 10.452], [2.741, 1.768, 9.801], [7.184, 9.766, 6.284], [5.627, 4.313, 5.656], [6.888, 3.154, 7.54], [1.119, 3.022, 11.375], [9.786, 10.264, 6.181], [10.114, 6.482, 6.56], [3.222, 9.884, 6.502], [6.782, 3.162, 5.912], [5.818, 8.068, 11.888], [4.569, 4.142, 18.604], [4.653, 4.762, 6.921], [9.652, 3.538, 6.196], [3.277, 7.613, 10.783], [10.402, 4.928, 12.646], [3.261, 10.345, 8.054], [5.58, 3.053, 9.884], [6.201, 7.133, 13.164], [2.511, 6.476, 9.959], [1.88, 9.824, 10.287], [9.341, 2.33, 14.157], [9.175, 4.836, 8.818], [6.327, 1.685, 5.422], [5.993, 0.391, 6.349], [6.962, 9.943, 10.379], [2.97, 9.146, 11.335], [0.166, 2.249, 6.055], [3.303, 5.57, 6.497], [9.133, 2.757, 12.536], [5.41, 5.811, 7.887], [2.508, 6.942, 6.914], [4.354, 9.984, 10.988], [4.611, 4.366, 10.342], [7.765, 8.798, 9.546], [2.224, 7.022, 8.506], [3.272, 8.268, 6.421], [9.987, 6.098, 8.152], [8.67, 9.215, 6.712], [1.891, 0.118, 5.88], [8.632, 7.925, 10.619], [4.352, 3.371, 7.758], [6.145, 0.061, 12.854], [10.084, 5.055, 5.749], [0.534, 0.724, 6.584], [9.575, 4.18, 10.248], [1.067, 7.062, 6.202], [2.872, 1.403, 12.462], [5.132, 5.93, 13.457], [8.748, 9.251, 8.334], [8.274, 3.358, 5.34], [9.363, 3.619, 7.779], [5.638, 2.512, 8.346], [3.886, 3.547, 11.588], [5.826, 9.66, 11.546], [2.147, 6.282, 13.079], [10.165, 3.678, 11.657], [4.597, 10.316, 5.782], [0.81, 0.624, 8.213], [6.348, 6.304, 9.087], [2.617, 2.445, 11.271], [0.786, 6.205, 12.254], [2.168, 0.381, 9.103], [7.698, 5.417, 9.082], [8.443, 9.195, 12.959], [3.283, 5.05, 9.711], [2.351, 1.698, 14.305], [7.142, 5.914, 20.368], [0.477, 9.174, 17.185], [2.026, 0.768, 24.227], [8.818, 9.876, 20.389], [9.129, 3.66, 15.13], [3.775, 7.167, 24.659], [3.774, 9.974, 24.6], [7.273, 9.976, 24.607], [7.276, 1.917, 24.658], [3.775, 4.724, 24.605], [6.735, 3.257, 20.199], [3.908, 0.852, 20.767], [3.742, 3.604, 21.032], [9.015, 4.771, 22.651], [9.384, 1.427, 19.824], [9.024, 7.492, 22.843], [9.024, 0.77, 24.23], [5.524, 10.019, 22.646], [0.614, 6.403, 20.873], [3.789, 6.214, 20.417], [7.457, 1.913, 18.921], [2.498, 3.686, 14.063], [2.025, 6.019, 24.232], [7.196, 8.808, 21.062], [2.075, 3.848, 18.9], [9.014, 10.02, 22.645], [2.536, 9.375, 18.81], [7.273, 4.727, 24.613], [5.524, 4.771, 22.65], [5.526, 0.769, 24.231], [4.253, 4.458, 15.816], [9.162, 6.1, 20.36], [3.657, 8.83, 21.032], [3.775, 1.915, 24.657], [0.276, 3.355, 23.131], [2.092, 10.247, 20.634], [1.935, 5.012, 20.651], [2.023, 4.766, 22.649], [4.408, 1.804, 14.914], [3.777, 8.605, 23.128], [2.026, 2.24, 22.84], [5.525, 7.492, 22.846], [2.022, 10.015, 22.644], [5.602, 10.118, 20.485], [0.098, 2.791, 19.106], [0.273, 9.974, 24.597], [0.276, 7.167, 24.657], [7.2, 0.734, 20.62], [0.506, 3.527, 20.995], [0.276, 8.604, 23.127], [0.492, 1.575, 17.306], [7.275, 3.36, 23.134], [2.971, 4.889, 17.265], [7.276, 7.168, 24.66], [3.776, 3.356, 23.131], [8.888, 3.062, 17.843], [5.517, 4.826, 20.384], [0.277, 1.916, 24.656], [9.024, 6.021, 24.234], [5.527, 2.242, 22.845], [9.154, 7.836, 19.408], [9.145, 8.496, 17.467], [5.526, 6.02, 24.235], [9.025, 2.244, 22.843], [0.274, 4.725, 24.602], [5.327, 8.582, 18.982], [3.694, 2.324, 19.371], [0.28, 9.42, 20.919], [2.025, 7.489, 22.842], [9.861, 4.909, 18.952], [7.275, 8.609, 23.131], [6.08, 10.314, 15.933], [8.089, 1.281, 14.365], [3.425, 5.3, 14.299], [8.659, 9.155, 15.62], [1.729, 1.334, 19.457], [3.353, 1.532, 17.43], [2.545, 6.273, 15.584], [5.464, 1.045, 18.754], [9.582, 4.601, 16.791], [0.894, 4.479, 16.72], [5.2, 1.307, 16.58], [8.272, 10.055, 18.383], [6.349, 8.17, 14.403], [3.72, 7.834, 19.306], [0.338, 1.743, 14.292], [9.099, 6.42, 16.76], [2.228, 0.038, 15.608], [7.383, 9.833, 14.485], [10.317, 7.466, 12.657], [1.65, 0.222, 17.379], [1.365, 8.337, 14.637], [7.735, 6.634, 12.789], [6.558, 2.414, 16.942], [3.06, 6.707, 17.977], [5.984, 2.369, 13.088]]}, "structure_after_r2SCAN": {"cell_angstrom": [10.5, 10.5, 30.0], "elements": "O Si O O O O O O O O O O O Si Si Si O O Si Si O O O O Si Si O Si Si O Si O Si O O O O Si O Si Si O O O Si O O O O O Si O O O O O O O Si O Si O Si O O Si Si Si Si O O O Hf O O Hf Hf O O O O O O O O O O O O Hf O O O Hf O Hf O O O O O O Hf O Hf O O Hf Hf Hf O O Hf O O O Hf Hf O O O O Hf O Hf Hf O Hf O Hf O Hf O O Hf Hf O O O Hf O O O Hf O O Nb O O O O O Nb O Nb O O Nb O O O Nb O Nb Sr O O O Sr", "tags": "0110011100010000110011011111000110010011100000101001011000011110001100111112112222211121222111121121222111221121222211221121212211222112221112121111111111111111111111111", "positions_angstrom": [[9.02, 7.674, 6.222], [8.839, 7.844, 12.232], [1.165, 6.201, 10.703], [6.569, 7.898, 8.832], [5.704, 0.952, 7.873], [2.602, 9.165, 12.831], [5.645, 5.648, 10.462], [2.743, 1.768, 9.796], [7.184, 9.766, 6.284], [5.627, 4.313, 5.656], [6.888, 3.154, 7.54], [1.156, 3.076, 11.355], [9.786, 10.264, 6.181], [10.114, 6.482, 6.56], [3.222, 9.884, 6.502], [6.782, 3.162, 5.912], [5.888, 8.132, 11.918], [4.763, 4.315, 18.596], [4.653, 4.762, 6.921], [9.652, 3.538, 6.196], [3.36, 7.64, 10.753], [10.465, 4.983, 12.649], [3.261, 10.345, 8.054], [5.601, 3.067, 9.874], [6.299, 7.202, 13.186], [2.565, 6.503, 9.957], [1.922, 9.823, 10.293], [9.478, 2.397, 14.2], [9.175, 4.836, 8.818], [6.327, 1.685, 5.422], [5.993, 0.391, 6.349], [7.004, 9.968, 10.37], [3.042, 9.168, 11.324], [0.166, 2.249, 6.055], [3.303, 5.57, 6.497], [9.206, 2.818, 12.577], [5.41, 5.811, 7.887], [2.508, 6.942, 6.914], [4.415, 10.029, 10.994], [4.631, 4.373, 10.341], [7.772, 8.797, 9.548], [2.224, 7.022, 8.506], [3.272, 8.268, 6.421], [9.987, 6.098, 8.152], [8.67, 9.215, 6.712], [1.891, 0.118, 5.88], [8.664, 7.94, 10.613], [4.352, 3.371, 7.758], [6.242, 0.134, 12.856], [10.084, 5.055, 5.749], [0.534, 0.724, 6.584], [9.587, 4.213, 10.26], [1.067, 7.062, 6.202], [2.854, 1.415, 12.466], [5.243, 5.99, 13.465], [8.748, 9.251, 8.334], [8.274, 3.358, 5.34], [9.363, 3.619, 7.779], [5.638, 2.512, 8.346], [3.901, 3.548, 11.569], [5.888, 9.721, 11.563], [2.206, 6.329, 13.133], [10.215, 3.734, 11.664], [4.597, 10.316, 5.782], [0.81, 0.624, 8.213], [6.348, 6.304, 9.087], [2.637, 2.453, 11.266], [0.861, 6.258, 12.281], [2.168, 0.381, 9.103], [7.698, 5.417, 9.082], [8.522, 9.248, 12.943], [3.319, 5.072, 9.697], [2.497, 1.786, 14.322], [7.428, 5.988, 20.446], [0.66, 9.312, 17.21], [2.301, 0.906, 24.242], [9.087, 10.013, 20.404], [9.288, 3.733, 15.159], [4.05, 7.305, 24.674], [4.05, 10.112, 24.615], [7.548, 10.114, 24.623], [7.552, 2.055, 24.673], [4.05, 4.862, 24.62], [6.872, 3.345, 20.071], [4.185, 0.989, 20.771], [4.0, 3.737, 21.041], [9.29, 4.909, 22.666], [9.641, 1.536, 19.828], [9.299, 7.63, 22.859], [9.299, 0.908, 24.245], [5.799, 10.157, 22.661], [0.888, 6.525, 20.878], [4.068, 6.355, 20.458], [7.689, 1.981, 18.866], [2.621, 3.759, 14.076], [2.3, 6.157, 24.247], [7.46, 8.947, 21.07], [2.299, 3.968, 18.918], [9.289, 10.158, 22.661], [2.79, 9.528, 18.817], [7.548, 4.865, 24.628], [5.799, 4.909, 22.666], [5.801, 0.907, 24.246], [4.384, 4.526, 15.812], [9.442, 6.232, 20.38], [3.914, 8.962, 21.039], [4.05, 2.053, 24.673], [0.551, 3.493, 23.147], [2.362, 10.398, 20.651], [2.213, 5.135, 20.667], [2.298, 4.904, 22.664], [4.585, 1.902, 14.869], [4.052, 8.742, 23.144], [2.301, 2.378, 22.855], [5.8, 7.63, 22.861], [2.298, 10.153, 22.66], [5.864, 10.235, 20.481], [0.333, 2.926, 19.125], [0.548, 10.112, 24.612], [0.551, 7.305, 24.673], [7.445, 0.872, 20.613], [0.759, 3.67, 21.011], [0.551, 8.742, 23.143], [0.736, 1.702, 17.33], [7.55, 3.498, 23.15], [3.155, 5.016, 17.295], [7.552, 7.306, 24.675], [4.051, 3.494, 23.146], [9.113, 3.158, 17.851], [5.768, 4.96, 20.386], [0.552, 2.053, 24.672], [9.299, 6.159, 24.25], [5.802, 2.38, 22.861], [9.402, 7.976, 19.428], [9.344, 8.616, 17.484], [5.801, 6.158, 24.251], [9.3, 2.382, 22.859], [0.549, 4.863, 24.618], [5.568, 8.658, 18.982], [3.96, 2.456, 19.373], [0.553, 9.566, 20.929], [2.3, 7.627, 22.857], [10.057, 5.022, 18.958], [7.55, 8.747, 23.147], [6.224, 10.416, 15.918], [8.231, 1.337, 14.392], [3.545, 5.379, 14.317], [8.801, 9.226, 15.626], [1.989, 1.483, 19.487], [3.563, 1.691, 17.425], [2.729, 6.39, 15.62], [5.69, 1.107, 18.708], [9.768, 4.713, 16.806], [1.074, 4.556, 16.748], [5.379, 1.443, 16.55], [8.488, 10.195, 18.392], [6.463, 8.228, 14.432], [3.95, 7.953, 19.325], [0.474, 1.81, 14.318], [9.335, 6.543, 16.776], [2.434, 0.131, 15.63], [7.506, 9.884, 14.495], [10.392, 7.525, 12.644], [1.877, 0.342, 17.405], [1.485, 8.426, 14.668], [7.819, 6.684, 12.798], [6.748, 2.54, 16.902], [3.177, 6.822, 18.062], [6.261, 2.471, 13.097]]}, "run_times": ["melt and quench of 2 cells with the learned potential PET-MAD, 64 runs (169 atoms): 2,205 to 4,944 s each on 4 vCPUs (AMD EPYC, Intel Xeon).", "r²SCAN relaxation, 128 runs (169 atoms): 111 to 1,099 s each on 16 vCPUs (AMD EPYC, Intel Xeon).", "HSE06 single point, 4 runs (169 atoms): 455 to 618 s each on 16 vCPUs (AMD EPYC)."]}